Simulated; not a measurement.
{"series": "Wet etching by Cl₂, as an oxidant, with 3 further water molecules: Ge(SiH₃)–SiH₃, with H or OH on the centre", "what_changes": "the number of OH groups on the centre", "about": "These values are gathered from the members' own records, and the series may have further members that aren't given here. A pair of members is compared in the methods that have both. The methods disagree on it if two put it in opposite orders, each by more than any stated margin, and it's otherwise too close to tell if one is within that margin. Signs are counted likewise. A percentage is null where the mean size is within the margin. Agreement between methods doesn't show that they're right.", "quantities": [{"quantity": "the free-energy barrier at 25 °C, in kJ/mol, as the largest rise from the separate reactants, their complex or an intermediate", "methods_and_checks": ["Each cluster is a free molecule, whose name gives the bond that breaks after a dash, or as atoms 1 and 2 of its SMILES, and one step's rate isn't a film's etch rate. The functionals' values are def2-TZVPD single points by PySCF 2.15.1, in SMD water unless another continuum is named, on B3LYP-D4's structures, which a learned potential proposed, and with B3LYP-D4's vibrations. Any CCSD(T) is Psi4 1.11's DLPNO, with MP2's correction to the basis limit and ωB97M-V's solvation. The separate reactants are the cluster alone, and the etchant with its waters, each at 1 mol/L but for water, which is pure. Every method's barrier is along the path whose top is the lowest found by ωB97M-V, though it may start from a minimum beside that path, and every method's highest free energy is on that same path, which needn't be the lowest by the other methods. These calculations missed their check against measurements. ωB97M-V's barriers are 13 kJ/mol (17%) off on average for molecules in water, and order 49 of 53 clearly different pairs rightly, but its differences are about as far off as the measured ones are large. Against films' etch rates it's 27 kJ/mol (30%) off for Si, Ge and their compounds, and 44 (54%) too low for metals' oxides. It orders only 24 of 35 clear pairs of films rightly, and wrongly makes nitride faster than silica in dilute HF, and Ge slower than Si in H₂O₂.", "The products' complex is the lowest oxidised form that was found, which may lie further steps beyond the last saddle."], "members": [{"member": "GeH₂(SiH₃)–SiH₃", "note": "Oxidation in one step.", "ωB97M-V": 103.7, "PBE0-D3(BJ)": 80.1, "r²SCAN-D4": 68.9, "LC-ωPBE-D3(BJ)": 119.3, "ωB97M-V in C-PCM": 112.1}, {"member": "Ge(SiH₃)(OH)₂–SiH₃", "note": "Oxidation in one step.", "ωB97M-V": 81.1, "PBE0-D3(BJ)": 55.4, "r²SCAN-D4": 42.9, "LC-ωPBE-D3(BJ)": 92.4, "ωB97M-V in C-PCM": 81.5}], "agreement": {"margin": 4.0, "all methods": {"on_each_member's_sign": {"agree": 2, "disagree": 0}, "on_each_pair's_order": {"agree": 1, "disagree": 0}}, "PBE0-D3(BJ) against ωB97M-V": {"on_each_member's_sign": {"agree": 2, "disagree": 0}, "on_each_pair's_order": {"agree": 1, "disagree": 0}, "mean_difference": -24.7, "mean_absolute_difference_as_percent_of_the_mean_size": 26.7, "mean_absolute_difference_in_changes_between_members_as_percent_of_their_mean_size": 9.3}, "r²SCAN-D4 against ωB97M-V": {"on_each_member's_sign": {"agree": 2, "disagree": 0}, "on_each_pair's_order": {"agree": 1, "disagree": 0}, "mean_difference": -36.5, "mean_absolute_difference_as_percent_of_the_mean_size": 39.5, "mean_absolute_difference_in_changes_between_members_as_percent_of_their_mean_size": 15.0}, "LC-ωPBE-D3(BJ) against ωB97M-V": {"on_each_member's_sign": {"agree": 2, "disagree": 0}, "on_each_pair's_order": {"agree": 1, "disagree": 0}, "mean_difference": 13.5, "mean_absolute_difference_as_percent_of_the_mean_size": 14.6, "mean_absolute_difference_in_changes_between_members_as_percent_of_their_mean_size": 19.0}, "ωB97M-V in C-PCM against ωB97M-V": {"on_each_member's_sign": {"agree": 2, "disagree": 0}, "on_each_pair's_order": {"agree": 1, "disagree": 0}, "mean_difference": 4.4, "mean_absolute_difference_as_percent_of_the_mean_size": 4.8, "mean_absolute_difference_in_changes_between_members_as_percent_of_their_mean_size": 35.4}}}, {"quantity": "the path's highest free energy above the separate reactants at 25 °C, in kJ/mol", "methods_and_checks": ["Each cluster is a free molecule, whose name gives the bond that breaks after a dash, or as atoms 1 and 2 of its SMILES, and one step's rate isn't a film's etch rate. The functionals' values are def2-TZVPD single points by PySCF 2.15.1, in SMD water unless another continuum is named, on B3LYP-D4's structures, which a learned potential proposed, and with B3LYP-D4's vibrations. Any CCSD(T) is Psi4 1.11's DLPNO, with MP2's correction to the basis limit and ωB97M-V's solvation. The separate reactants are the cluster alone, and the etchant with its waters, each at 1 mol/L but for water, which is pure. Every method's barrier is along the path whose top is the lowest found by ωB97M-V, though it may start from a minimum beside that path, and every method's highest free energy is on that same path, which needn't be the lowest by the other methods. These calculations missed their check against measurements. ωB97M-V's barriers are 13 kJ/mol (17%) off on average for molecules in water, and order 49 of 53 clearly different pairs rightly, but its differences are about as far off as the measured ones are large. Against films' etch rates it's 27 kJ/mol (30%) off for Si, Ge and their compounds, and 44 (54%) too low for metals' oxides. It orders only 24 of 35 clear pairs of films rightly, and wrongly makes nitride faster than silica in dilute HF, and Ge slower than Si in H₂O₂.", "The products' complex is the lowest oxidised form that was found, which may lie further steps beyond the last saddle."], "members": [{"member": "GeH₂(SiH₃)–SiH₃", "ωB97M-V": 103.7, "PBE0-D3(BJ)": 80.1, "r²SCAN-D4": 68.9, "LC-ωPBE-D3(BJ)": 119.3, "ωB97M-V in C-PCM": 112.1}, {"member": "Ge(SiH₃)(OH)₂–SiH₃", "ωB97M-V": 81.1, "PBE0-D3(BJ)": 55.4, "r²SCAN-D4": 42.9, "LC-ωPBE-D3(BJ)": 92.4, "ωB97M-V in C-PCM": 81.5}], "agreement": {"margin": 4.0, "all methods": {"on_each_member's_sign": {"agree": 2, "disagree": 0}, "on_each_pair's_order": {"agree": 1, "disagree": 0}}, "PBE0-D3(BJ) against ωB97M-V": {"on_each_member's_sign": {"agree": 2, "disagree": 0}, "on_each_pair's_order": {"agree": 1, "disagree": 0}, "mean_difference": -24.7, "mean_absolute_difference_as_percent_of_the_mean_size": 26.7, "mean_absolute_difference_in_changes_between_members_as_percent_of_their_mean_size": 9.3}, "r²SCAN-D4 against ωB97M-V": {"on_each_member's_sign": {"agree": 2, "disagree": 0}, "on_each_pair's_order": {"agree": 1, "disagree": 0}, "mean_difference": -36.5, "mean_absolute_difference_as_percent_of_the_mean_size": 39.5, "mean_absolute_difference_in_changes_between_members_as_percent_of_their_mean_size": 15.0}, "LC-ωPBE-D3(BJ) against ωB97M-V": {"on_each_member's_sign": {"agree": 2, "disagree": 0}, "on_each_pair's_order": {"agree": 1, "disagree": 0}, "mean_difference": 13.5, "mean_absolute_difference_as_percent_of_the_mean_size": 14.6, "mean_absolute_difference_in_changes_between_members_as_percent_of_their_mean_size": 19.0}, "ωB97M-V in C-PCM against ωB97M-V": {"on_each_member's_sign": {"agree": 2, "disagree": 0}, "on_each_pair's_order": {"agree": 1, "disagree": 0}, "mean_difference": 4.4, "mean_absolute_difference_as_percent_of_the_mean_size": 4.8, "mean_absolute_difference_in_changes_between_members_as_percent_of_their_mean_size": 35.4}}}, {"quantity": "the free energy of the whole reaction with the neutral reagent, between separate molecules with no explicit water at 25 °C, in kJ/mol", "methods_and_checks": ["Each cluster is a free molecule, whose name gives the bond that breaks after a dash, or as atoms 1 and 2 of its SMILES, and one step's rate isn't a film's etch rate. The functionals' values are def2-TZVPD single points by PySCF 2.15.1, in SMD water unless another continuum is named, on B3LYP-D4's structures, which a learned potential proposed, and with B3LYP-D4's vibrations. Any CCSD(T) is Psi4 1.11's DLPNO, with MP2's correction to the basis limit and ωB97M-V's solvation. The separate reactants are the cluster alone, and the etchant with its waters, each at 1 mol/L but for water, which is pure.", "Against eight measured equilibria, ωB97M-V's net reactions are 28 kJ/mol (109%) too favourable for the four in which HF replaces a borate's OH, and 6 (47%) off on average for the rest."], "members": [{"member": "GeH₂(SiH₃)–SiH₃", "ωB97M-V": -328.9, "PBE0-D3(BJ)": -316.2, "r²SCAN-D4": -323.8, "LC-ωPBE-D3(BJ)": -326.5, "CCSD(T)": -324.9, "ωB97M-V in C-PCM": -323.3}, {"member": "Ge(SiH₃)(OH)₂–SiH₃", "ωB97M-V": -351.1, "PBE0-D3(BJ)": -340.0, "r²SCAN-D4": -351.2, "LC-ωPBE-D3(BJ)": -348.8, "CCSD(T)": -348.5, "ωB97M-V in C-PCM": -348.4}], "agreement": {"margin": 4.0, "all methods": {"on_each_member's_sign": {"agree": 2, "disagree": 0}, "on_each_pair's_order": {"agree": 1, "disagree": 0}}, "PBE0-D3(BJ) against ωB97M-V": {"on_each_member's_sign": {"agree": 2, "disagree": 0}, "on_each_pair's_order": {"agree": 1, "disagree": 0}, "mean_difference": 11.9, "mean_absolute_difference_as_percent_of_the_mean_size": 3.5, "mean_absolute_difference_in_changes_between_members_as_percent_of_their_mean_size": 7.2}, "r²SCAN-D4 against ωB97M-V": {"on_each_member's_sign": {"agree": 2, "disagree": 0}, "on_each_pair's_order": {"agree": 1, "disagree": 0}, "mean_difference": 2.5, "mean_absolute_difference_as_percent_of_the_mean_size": 0.8, "mean_absolute_difference_in_changes_between_members_as_percent_of_their_mean_size": 23.4}, "LC-ωPBE-D3(BJ) against ωB97M-V": {"on_each_member's_sign": {"agree": 2, "disagree": 0}, "on_each_pair's_order": {"agree": 1, "disagree": 0}, "mean_difference": 2.35, "mean_absolute_difference_as_percent_of_the_mean_size": 0.7, "mean_absolute_difference_in_changes_between_members_as_percent_of_their_mean_size": 0.5}, "CCSD(T) against ωB97M-V": {"on_each_member's_sign": {"agree": 2, "disagree": 0}, "on_each_pair's_order": {"agree": 1, "disagree": 0}, "mean_difference": 3.3, "mean_absolute_difference_as_percent_of_the_mean_size": 1.0, "mean_absolute_difference_in_changes_between_members_as_percent_of_their_mean_size": 6.3}, "ωB97M-V in C-PCM against ωB97M-V": {"on_each_member's_sign": {"agree": 2, "disagree": 0}, "on_each_pair's_order": {"agree": 1, "disagree": 0}, "mean_difference": 4.15, "mean_absolute_difference_as_percent_of_the_mean_size": 1.2, "mean_absolute_difference_in_changes_between_members_as_percent_of_their_mean_size": 13.1}}}]}